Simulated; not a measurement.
{"series": "A free film of a compound in the phase layered hexagonal (P6₃/mmc) with (0001) faces, 8 layers of cations thick, at its crystal's own lattice, bare", "what_changes": "the compound", "about": "These values are gathered from the members' own records, and the series may have further members that aren't given here. A pair of members is compared in the methods that have both. The methods disagree on it if two put it in opposite orders, each by more than any stated margin, and it's otherwise too close to tell if one is within that margin. Signs are counted likewise. A percentage is null where the mean size is within the margin. Agreement between methods doesn't show that they're right.", "quantities": [{"quantity": "the mean surface energy of its two faces, in J/m²", "methods_and_checks": ["Single points, in VASP unless another code is named, on r²SCAN+rVV10 structures that the learned potential PET-MAD searched, at 0 K with static nuclei. One-shot HSE06 is HSE06's energy and levels on r²SCAN+rVV10's orbitals, without self-consistency. r²SCAN+rVV10's bare surface energies, as means over Wulff shapes, against 17 measured on oxides, nearly all by calorimetry on powders: 28% off on average (our mark is 25%), and 7 are too large in size; the changes between them are 79% off (mark 50%), and 37 of 49 go the right way. This missed our marks. The measurements disagree too: monoclinic ZrO2 has 3.45 J/m² by its heat of solution (Radha et al., 2009), and 1.93 by that of adsorbing water (Drazin and Castro, 2015). r²SCAN+rVV10's shifts of the outer atoms, against 18 from diffraction on TiO2, Al2O3, MgO and ZnO: 64% off on average (our mark is 40%), and 12 are too large in size; 16 of 18 have the right sign. This missed our marks. A search with twice the effort, from another seed, found a lower form, by over 0.02 J/m², in 0 of 40 bare films that keep their phase. The largest gain was 0.00 J/m², or 0% of their mean surface energy. The records give the forms so found, but a film with no such start may have missed as much."], "members": [{"member": "AlN", "r²SCAN+rVV10": 1.178, "r²SCAN": 0.962, "PBEsol": 0.954, "LDA": 1.114, "one-shot HSE06": 0.885, "HSE06": 0.884}, {"member": "GaN", "r²SCAN+rVV10": 0.64, "r²SCAN": 0.408, "PBEsol": 0.398, "LDA": 0.527, "one-shot HSE06": 0.318}, {"member": "ZnO", "r²SCAN+rVV10": 0.737, "r²SCAN": 0.537, "PBEsol": 0.465, "LDA": 0.653, "one-shot HSE06": 0.374}], "agreement": {"margin": 0.02, "all methods": {"on_each_member's_sign": {"agree": 3, "disagree": 0}, "on_each_pair's_order": {"agree": 3, "disagree": 0}}, "r²SCAN against r²SCAN+rVV10": {"on_each_member's_sign": {"agree": 3, "disagree": 0}, "on_each_pair's_order": {"agree": 3, "disagree": 0}, "mean_difference": -0.216, "mean_absolute_difference_as_percent_of_the_mean_size": 25.4, "mean_absolute_difference_in_changes_between_members_as_percent_of_their_mean_size": 5.9}, "PBEsol against r²SCAN+rVV10": {"on_each_member's_sign": {"agree": 3, "disagree": 0}, "on_each_pair's_order": {"agree": 3, "disagree": 0}, "mean_difference": -0.246, "mean_absolute_difference_as_percent_of_the_mean_size": 28.9, "mean_absolute_difference_in_changes_between_members_as_percent_of_their_mean_size": 8.9}, "LDA against r²SCAN+rVV10": {"on_each_member's_sign": {"agree": 3, "disagree": 0}, "on_each_pair's_order": {"agree": 3, "disagree": 0}, "mean_difference": -0.087, "mean_absolute_difference_as_percent_of_the_mean_size": 10.2, "mean_absolute_difference_in_changes_between_members_as_percent_of_their_mean_size": 9.1}, "one-shot HSE06 against r²SCAN+rVV10": {"on_each_member's_sign": {"agree": 3, "disagree": 0}, "on_each_pair's_order": {"agree": 3, "disagree": 0}, "mean_difference": -0.326, "mean_absolute_difference_as_percent_of_the_mean_size": 38.3, "mean_absolute_difference_in_changes_between_members_as_percent_of_their_mean_size": 13.0}}}, {"quantity": "the film's energy over the compound's usual crystal, in meV per cation", "methods_and_checks": ["Single points, in VASP unless another code is named, on r²SCAN+rVV10 structures that the learned potential PET-MAD searched, at 0 K with static nuclei. One-shot HSE06 is HSE06's energy and levels on r²SCAN+rVV10's orbitals, without self-consistency. r²SCAN+rVV10's bare surface energies, as means over Wulff shapes, against 17 measured on oxides, nearly all by calorimetry on powders: 28% off on average (our mark is 25%), and 7 are too large in size; the changes between them are 79% off (mark 50%), and 37 of 49 go the right way. This missed our marks. The measurements disagree too: monoclinic ZrO2 has 3.45 J/m² by its heat of solution (Radha et al., 2009), and 1.93 by that of adsorbing water (Drazin and Castro, 2015). r²SCAN+rVV10's shifts of the outer atoms, against 18 from diffraction on TiO2, Al2O3, MgO and ZnO: 64% off on average (our mark is 40%), and 12 are too large in size; 16 of 18 have the right sign. This missed our marks. A search with twice the effort, from another seed, found a lower form, by over 0.02 J/m², in 0 of 40 bare films that keep their phase. The largest gain was 0.00 J/m², or 0% of their mean surface energy. The records give the forms so found, but a film with no such start may have missed as much."], "members": [{"member": "AlN", "r²SCAN+rVV10": 383.9, "r²SCAN": 362.4, "PBEsol": 323.1, "LDA": 340.6, "one-shot HSE06": 356.7, "HSE06": 356.9}, {"member": "GaN", "r²SCAN+rVV10": 586.3, "r²SCAN": 558.7, "PBEsol": 529.8, "LDA": 565.0, "one-shot HSE06": 541.9}, {"member": "ZnO", "r²SCAN+rVV10": 223.2, "r²SCAN": 203.1, "PBEsol": 196.0, "LDA": 226.8, "one-shot HSE06": 189.2}], "agreement": {"margin": 3.0, "all methods": {"on_each_member's_sign": {"agree": 3, "disagree": 0}, "on_each_pair's_order": {"agree": 3, "disagree": 0}}, "r²SCAN against r²SCAN+rVV10": {"on_each_member's_sign": {"agree": 3, "disagree": 0}, "on_each_pair's_order": {"agree": 3, "disagree": 0}, "mean_difference": -23.1, "mean_absolute_difference_as_percent_of_the_mean_size": 5.8, "mean_absolute_difference_in_changes_between_members_as_percent_of_their_mean_size": 2.1}, "PBEsol against r²SCAN+rVV10": {"on_each_member's_sign": {"agree": 3, "disagree": 0}, "on_each_pair's_order": {"agree": 3, "disagree": 0}, "mean_difference": -48.2, "mean_absolute_difference_as_percent_of_the_mean_size": 12.1, "mean_absolute_difference_in_changes_between_members_as_percent_of_their_mean_size": 9.3}, "LDA against r²SCAN+rVV10": {"on_each_member's_sign": {"agree": 3, "disagree": 0}, "on_each_pair's_order": {"agree": 3, "disagree": 0}, "mean_difference": -20.3, "mean_absolute_difference_as_percent_of_the_mean_size": 5.7, "mean_absolute_difference_in_changes_between_members_as_percent_of_their_mean_size": 12.9}, "one-shot HSE06 against r²SCAN+rVV10": {"on_each_member's_sign": {"agree": 3, "disagree": 0}, "on_each_pair's_order": {"agree": 3, "disagree": 0}, "mean_difference": -35.2, "mean_absolute_difference_as_percent_of_the_mean_size": 8.8, "mean_absolute_difference_in_changes_between_members_as_percent_of_their_mean_size": 4.7}}}, {"quantity": "the film's gap, in eV", "methods_and_checks": ["Single points, in VASP unless another code is named, on r²SCAN+rVV10 structures that the learned potential PET-MAD searched, at 0 K with static nuclei. One-shot HSE06 is HSE06's energy and levels on r²SCAN+rVV10's orbitals, without self-consistency. The crystals' ionisation energies in HSE06, one-shot or self-consistent, against 9 from photoemission on oxides and GaN: 7% off on average (our mark is 10%), and 3 are too large in size; the changes between them are 71% off (mark 50%), and 24 of 27 go the right way. This missed our marks. A search with twice the effort, from another seed, found a lower form, by over 0.02 J/m², in 0 of 40 bare films that keep their phase. The largest gain was 0.00 J/m², or 0% of their mean surface energy. The records give the forms so found, but a film with no such start may have missed as much. One-shot gaps are wider than self-consistent ones by 10% in TiO2, 32% in CeO2, and within 5% of them in our other compounds that had both."], "members": [{"member": "AlN", "r²SCAN+rVV10": 3.84, "one-shot HSE06": 4.49, "HSE06": 4.47}, {"member": "GaN", "r²SCAN+rVV10": 2.07, "one-shot HSE06": 2.88}, {"member": "ZnO", "r²SCAN+rVV10": 1.58, "one-shot HSE06": 2.95}], "agreement": {"margin": 0.05, "all methods": {"on_each_member's_sign": {"agree": 3, "disagree": 0}, "on_each_pair's_order": {"agree": 2, "disagree": 1}}, "one-shot HSE06 against r²SCAN+rVV10": {"on_each_member's_sign": {"agree": 3, "disagree": 0}, "on_each_pair's_order": {"agree": 2, "disagree": 1}, "mean_difference": 0.943, "mean_absolute_difference_as_percent_of_the_mean_size": 37.8, "mean_absolute_difference_in_changes_between_members_as_percent_of_their_mean_size": 31.9}}}, {"quantity": "the crystal's ionisation energy through the film's faces, as their mean, in eV", "methods_and_checks": ["Single points, in VASP unless another code is named, on r²SCAN+rVV10 structures that the learned potential PET-MAD searched, at 0 K with static nuclei. One-shot HSE06 is HSE06's energy and levels on r²SCAN+rVV10's orbitals, without self-consistency. The crystals' ionisation energies in HSE06, one-shot or self-consistent, against 9 from photoemission on oxides and GaN: 7% off on average (our mark is 10%), and 3 are too large in size; the changes between them are 71% off (mark 50%), and 24 of 27 go the right way. This missed our marks. A search with twice the effort, from another seed, found a lower form, by over 0.02 J/m², in 0 of 40 bare films that keep their phase. The largest gain was 0.00 J/m², or 0% of their mean surface energy. The records give the forms so found, but a film with no such start may have missed as much. One-shot gaps are wider than self-consistent ones by 10% in TiO2, 32% in CeO2, and within 5% of them in our other compounds that had both."], "members": [{"member": "AlN", "r²SCAN+rVV10": 5.03, "one-shot HSE06": 5.58, "HSE06": 5.46}, {"member": "GaN", "r²SCAN+rVV10": 5.0, "one-shot HSE06": 5.46}, {"member": "ZnO", "r²SCAN+rVV10": 5.69, "one-shot HSE06": 6.69}], "agreement": {"margin": 0.05, "all methods": {"on_each_member's_sign": {"agree": 3, "disagree": 0}, "on_each_pair's_order": {"agree": 2, "disagree": 0, "too_close_to_tell": 1}}, "one-shot HSE06 against r²SCAN+rVV10": {"on_each_member's_sign": {"agree": 3, "disagree": 0}, "on_each_pair's_order": {"agree": 2, "disagree": 0, "too_close_to_tell": 1}, "mean_difference": 0.67, "mean_absolute_difference_as_percent_of_the_mean_size": 12.8, "mean_absolute_difference_in_changes_between_members_as_percent_of_their_mean_size": 78.3}}}, {"quantity": "the mean surface stress, in N/m", "methods_and_checks": ["Single points, in VASP unless another code is named, on r²SCAN+rVV10 structures that the learned potential PET-MAD searched, at 0 K with static nuclei. One-shot HSE06 is HSE06's energy and levels on r²SCAN+rVV10's orbitals, without self-consistency. It hasn't been checked against measurements. A search with twice the effort, from another seed, found a lower form, by over 0.02 J/m², in 0 of 40 bare films that keep their phase. The largest gain was 0.00 J/m², or 0% of their mean surface energy. The records give the forms so found, but a film with no such start may have missed as much."], "members": [{"member": "AlN", "r²SCAN+rVV10": 4.65}, {"member": "GaN", "r²SCAN+rVV10": 2.11}, {"member": "ZnO", "r²SCAN+rVV10": 2.94}]}]}